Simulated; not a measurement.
{"formula": "Mg2PdAu2", "space_group": "C2/m", "property": "electric field gradients and quadrupole couplings", "method": {"name": "r²SCAN", "program": "our DFT code", "known_error": "These runs use's own PAW data, which differ from the ground state's."}, "notes": ["The gradients are for atoms at rest. Vzz is the tensor's principal value of largest size. A coupling is the size of eQVzz/h, for the isotope's tabulated quadrupole moment Q (Stone, IAEA, INDC(NDS)-0833, 2021).", "Spin–orbit coupling is left out, which can move the gradients at and beside Au. In our tests it moved some heavy elements' by next to nothing, and Bi's in Bi₂Se₃ by over half."], "caution": "Some of these results are doubtful; see the notes after them.", "structure": {"cell": {"a": 7.67, "b": 4.52, "c": 5.411, "beta": 116.92}, "sites": [["Mg", "4i", 0.3941, 0, 0.187], ["Pd", "2a", 0, 0, 0], ["Au", "4i", 0.2069, 0, 0.62]], "relaxed_in": "r²SCAN", "starting_structure": "a calculated one from the Alexandria database"}, "values": {"sites": {"Mg": {"Vzz_1e21_V_per_m2": 0.78, "asymmetry": 0.06, "isotope": "25Mg", "quadrupole_coupling_size_MHz": 3.77, "highest_NQR_line_MHz": 1.13}, "Pd": {"Vzz_1e21_V_per_m2": -6.07, "asymmetry": 0.07, "isotope": "105Pd", "quadrupole_coupling_size_MHz": 96.9, "highest_NQR_line_MHz": 29.0}, "Au": {"Vzz_1e21_V_per_m2": -5.32, "asymmetry": 0.05, "Vzz_axis": "along its bonds to Mg and Pd", "isotope": "197Au", "quadrupole_coupling_size_MHz": 70.4, "highest_NQR_line_MHz": 35.2}}}, "ground_state": {"method": "r²SCAN", "program": "our DFT code", "energy_above_hull_meV_per_atom": 54, "magnetic_order": "none"}, "notes_on_the_results": {"notes": ["At Au, a coarser mesh of k-points changes the gradient by 9%.", "By Löwdin's projections in our DFT code, Au's d orbitals hold 9.80 electrons, and dxy + dx²−y² − (dxz + dyz)/2 − dz² is 0.00, with z along the axis of Vzz. These counts move charge from anions to cations, so they compare only between sites with like neighbours, and to about 0.03 electron. A positive imbalance makes Vzz more positive, but uneven p orbitals, which aren't counted, often outweigh it.", "The gradient at Pd is what is left of large parts that cancel. In our repeats of gradients over 0.3 × 10²¹ V/m² that passed our other checks, our DFT code's and VASP's sizes differed by over a quarter at 3 of 36 sites of Pd.", "The gradient at Au is less sure than the known error says. Those of linear gold(I) were 11 to 38% too small, and those of square-planar gold(III) up to 1.9 mm/s off, most of all where the measured one is near zero.", "At Mg and Pd, a coarser mesh of k-points may change the gradient by up to a quarter, or by 0.04 × 10²¹ V/m² where it is small."]}, "run_times": {"this_property": ["Our DFT code, r²SCAN single point with electric field gradients (5 atoms, 4,860 k-points): 3.1 min on 4 vCPUs (Intel Xeon).", "Our DFT code, r²SCAN single point with electric field gradients on a coarser k-mesh as a check (5 atoms, 2,160 k-points): 32 s on 4 vCPUs (Intel Xeon).", "Our DFT code, r²SCAN single point (5 atoms, 1,089 k-points): 37 s on 4 vCPUs (Intel Xeon).", "Together these used 17 vCPU-minutes."]}}